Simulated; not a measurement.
{"step": "Al(CH3)2Cl* → Al(CH3)Cl* + CH3*", "covered_by": "Br*, 12 in the cell, or 8.6 a nm²", "face": "Al₃Ti(110)", "about": "Part of a network of reactions for the thermal atomic layer deposition of Al3Ti on itself. The slab was cut from the crystal at rev-vdW-DF2's lattice (a = 3.833, c = 8.610 Å), and is 8.1 Å thick, with its lowest 57% of atoms held and Al outermost. In rev-vdW-DF2 it had the lowest surface energy of 23 endings of 9 low-index faces that aren't polar, each in its smallest cell, at chemical potentials midway between those of the film's equilibria with its two neighbouring solids. In rev-vdW-DF2's tests of this slab with Cl, CO and an adatom, a finer k-mesh than the energies' moved an energy of adsorption by up to 0.03 eV (1.9%), a wider cell (where the site was the same) by 0.007 eV (0.5%), and more held layers by 0.07 eV (4.5%), where the percentages are of those energies' mean size.", "method": "Plane-wave PAW DFT in our DFT code. rev-vdW-DF2 made the structures and vibrations, from starts that learned potentials proposed, and r²SCAN+rVV10, optB88-vdW and RPBE are single points on those structures. optB88-vdW is close kin to rev-vdW-DF2, so their agreement shows little. RPBE has no dispersion, so it binds large fragments too weakly, to the slab and to each other. A star marks what is adsorbed. Energies are electronic, with no zero-point energy unless they say so. PET-MAD ran with D3 dispersion. The slab is Al66Ti18, with its lowest 48 atoms held, in a cell of 1.40 nm² by 27.5 Å, with a dipole correction. Its k-mesh is 2×2 shifted for structures and 3×3 shifted for energies, which are extrapolated from a Gaussian smearing of 0.2 eV. Each energy had a search for lower electronic states. rev-vdW-DF2's also tested for a magnet, and the other methods have spin only where it found one. In a bond or a structure the slab's atoms are marked (s) and the layer's (l), and z is from the slab's highest atom under the layer alone. Atoms count as bonded within 1.22 times the sum of their covalent radii plus 0.1 Å, and hollows of different stacking aren't told apart. Wavenumbers are with the slab held still, so by the reduced mass the stretch of a bond to one of its atoms is too low, by up to about half where that atom is much the lighter. The layer is held still too, so the stretch of a heavy atom's bond to one of its light atoms can be several times too low. The layer's copies are spectators, and whatever the equation names is added to them. Every structure has that same count, which stay whole on the slab but are arranged anew, and its energy is taken against the layer alone, as its own search arranged it, which needn't be the lowest way. What is added can squeeze the spectators into the rest of a small cell, which can cost more than on a wide face at this coverage. Only a metal atom that is added, bare or in a complex, may bond to spectators, and not if one of its ligands is their like. Any other bond to one counts as another species, and so as another step. Whether such a layer would form, or last at a process's temperature, isn't tested here. Each reactant and product is at its lowest found, in a cell of its own with the whole layer. But Al(CH3)2Cl* was sought by landing the free molecule, so a lower form may lie behind a barrier. A path may pass through such a form, and the values still count from the given one.", "the_layer_alone_in_rev-vdW-DF2": {"copies_by_their_bonds": {"Br to 2 Al and 1 Ti": 5, "Br to 1 Al": 4, "Br to 2 Al": 3}, "it_rebuilds_the_face": "It moves atoms of the slab by up to about 1.6 Å."}, "search": "The learned potential PET-MAD began 18 scans and 40 guesses with the bonds half made, tried tops in 112 further arrangements of the spectators, and refined the lowest. DFT tried 2 of its lowest paths, and a lower one may exist. Moves between sites, of the spectators too, are taken to be faster than the step.", "known_errors": ["Against 15 barriers of small molecules on Ru, Rh, Ir and NiAl, derived from measurements (three are those of functionals that match molecular beams, one of them RPBE), the mean absolute error was 0.41 eV (46% of the mean size) in rev-vdW-DF2, 0.50 (55%) in r²SCAN+rVV10, 0.35 (39%) in optB88-vdW and 0.16 (18%) in RPBE. On average rev-vdW-DF2 put the 7 from the gas 0.56 eV (77%) too low, the 5 splittings on the surface 0.29 eV (31%) too low and the 3 recombinations 0.28 eV (22%) too high. In rev-vdW-DF2, 29 differences between them of over 0.2 eV (0.87 on average) were 58% off, and 86% had the right sign. So rev-vdW-DF2 missed our pass mark (0.2 eV and 25%, with differences under 50% off and 85% right in sign). RPBE met it. Trends between faces are barely tested. No measured case had a halogen, a precursor or a large ligand, or was on Mo or a silicide.", "In all 26 whole reactions that were checked against tabulated enthalpies (of metal halides, carbonyls and RuO₄), all four methods put the way from the gaseous precursor to the film too far uphill, by a mean 1.6 to 1.9 eV a molecule (47% to 57% of the mean size). Their spread doesn't show this error, and how it's shared among the steps is unknown.", "That check is of clean faces. Among spectators only two values were checked, water's binding among O on Ru and CO's barrier to burning among O on Rh (with 0.44 of a layer, against the measured 0.5), and the mean absolute error was 0.18 eV (20% of the mean size) in rev-vdW-DF2, 0.33 (37%) in r²SCAN+rVV10, 0.18 (21%) in optB88-vdW and 0.27 (30%) in RPBE. These are too few for a pass.", "A lower arrangement may exist. A fragment that is no step's reactant has seldom had such a start.", "Of 161 random states and tops on covered faces, a search twice as long from another seed found one lower by over 0.1 eV for 29 (18%), by 1.12 eV at most, and only a higher one for 25. It found one for 1 of the 2 that had none.", "In 14 random cases with no spin in the narrower cells, VASP's r²SCAN+rVV10 gave the saddles' heights over their two ends within 0.008 eV of this program's on average (1.0% of their mean size), and 0.04 eV at worst."], "outcome": "On the lowest proposed path DFT couldn't converge this step's saddle, so the barrier is only an estimate, which may be too high or too low. The top is no stationary point: DFT relaxed it with its reacting coordinates held where PET-MAD's path was highest, and with springs on any other bond within the adsorbate that was about to part. ", "in_rev-vdW-DF2": {"apart": {"CH3*": "C to 1 Al"}, "at_the_top": {"bonds_to_the_slab_Å": "none, and the nearest contact is 2.41 Å", "own_bonds_Å": {"Al1–C2": 1.97, "Al1–C6": 2.27, "Al1–Cl10": 2.2}, "bader_charge_e": 0.15, "bader_charges_e": {"Al1": 2.24, "C2": -0.69, "C6": -0.7, "Cl10": -0.8}, "work_function_eV": {"the_layer_alone": 5.38, "with_it": 5.53}, "wavenumbers_cm-1": "349i 19i 50 63 91 123 170 192 222 288 366 395 409 509 603 623 704 713 866 1170 1271 1332 1394 1396 2936 3002 3013 3044 3201 3212", "to_the_nearest_spectators_Å": ["Al1–Br(l) 2.59", "Al1–Br(l) 2.64", "H7–Br(l) 2.37"]}}, "notes": ["In rev-vdW-DF2 the reactant's state has a rearranged layer and slab, which by themselves lie 1.05 eV below those against which the top is taken. The path wasn't joined to it, so no energy or rate is taken from that state.", "On the clean face's lowest proposed path DFT found no saddle, as it only falls towards the products, so there is no top to compare."], "notes_on_the_results": {"doubts": ["CH3*, with the layer, moves an atom of the slab by about 1.76 Å, so it doesn't simply lie on the face as that was cut."]}, "run_times": ["a search for a fragment's layers with the learned potential PET-MAD (102 atoms): 3,345 s on 16 vCPUs (AMD EPYC).", "anneals by molecular dynamics, and relaxations with a learned potential, and not DFT (96 atoms): 150 s on one shared H100.", "relaxations with a learned potential, and not DFT (96 atoms): 1 s on one shared H100.", "rev-vdW-DF2 relaxation of a slab in our DFT code, 5 runs (96 atoms): 72 to 326 s each on 16 vCPUs (AMD EPYC, Intel Xeon).", "rev-vdW-DF2 single point on a slab in our DFT code, with a search for lower electronic states, 4 runs (96 to 106 atoms): 21 to 243 s each on 16 vCPUs (AMD EPYC).", "a search for a fragment's poses with the learned potential PET-MAD (94 atoms): 1,115 s on 16 vCPUs (Intel Xeon).", "a search for a step's saddles with the learned potential PET-MAD, 2 runs (94 to 106 atoms): 691 to 2,604 s each on 16 vCPUs (AMD EPYC, Intel Xeon).", "a search for a fragment's poses among spectators with the learned potential PET-MAD (106 atoms): 1,126 s on 16 vCPUs (Intel Xeon).", "rev-vdW-DF2 search for a saddle and its ends in our DFT code, with the learned potential PET-MAD choosing the steps (106 atoms): 2,163 s on 16 vCPUs (AMD EPYC).", "r²SCAN+rVV10 single point on a slab in our DFT code, with a search for lower electronic states, 2 runs (96 to 106 atoms): 159 to 306 s each on 16 vCPUs (AMD EPYC, Intel Xeon).", "optB88-vdW single point on a slab in our DFT code, with a search for lower electronic states, 2 runs (96 to 106 atoms): 45 to 78 s each on 16 vCPUs (AMD EPYC, Intel Xeon).", "RPBE single point on a slab in our DFT code, with a search for lower electronic states, 2 runs (96 to 106 atoms): 28 to 65 s each on 16 vCPUs (AMD EPYC, Intel Xeon).", "rev-vdW-DF2 force constants of an adsorbate by finite differences in our DFT code, 2 runs (106 atoms): 726 to 950 s each on 16 vCPUs (Intel Xeon)."]}